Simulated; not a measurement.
{"formula": "Pt2MnGa", "space_group": "P4/mmm", "property": "orbital make-up of the electronic states", "method": {"name": "r²SCAN, with Löwdin's projections of the states", "program": "our DFT code", "known_error": "In our tests on 61 crystals, our DFT code and VASP agreed within 0.05 eV on a centre and 1 point on a share nine times in ten, but another choice of orbitals often changes a share by 10 to 60% of itself, and typically moves a centre by 0.1 eV, or by 0.3 for an early metal's d and 0.7 for a metal's p."}, "notes": ["Our DFT code projects the states on free atoms' orbitals, made orthogonal by Löwdin's method, and our own script averages over energy, so counts and shares are approximate.", "A shell's centre is the mean energy of the middle 80% of its filled states, over all its element's atoms, and its marks are the means around their 10% and 90% points. Its count includes its share of the bonds, so a formally empty shell has one too.", "Energies are from the Fermi level, and states are counted down to −12 eV, or −17 for Ga 4s and Ga 4p. A shell may have gaps between its marks, so its centre is a mean and needn't be a level. Weight in a distant band can pull a mark far out, and the centre too.", "Densities of states are of both spins, and are converged to about 5%, except beside narrow peaks and in dips. Those at the Fermi level are averaged over about 0.1 eV, so beside a steep edge they take in its tail.", "The rest of the states lies in shells that aren't named, such as most elements' outer s, or in no orbital, as between the atoms. Most metals' empty p shells aren't projected on, so their neighbours' counts and shares take in part of that weight.", "These states are calculated without spin–orbit coupling, which would split Pt 5d.", "The remaining notes are on the crystal's structure and ground state.", "r²SCAN can give a metal moments that are too large, or that the real one lacks, and can choose the wrong order."], "values": {"filled_shells": {"Pt 5d": {"electrons_per_atom": 9.0, "centre_eV": -4.01, "lower_mark_eV": -6.1, "upper_mark_eV": -1.9}, "Mn 3d": {"electrons_per_atom": 5.5, "centre_eV": -3.3, "lower_mark_eV": -5.6, "upper_mark_eV": -1.6}, "Ga 4s": {"electrons_per_atom": 1.3, "centre_eV": -7.5, "lower_mark_eV": -10.1, "upper_mark_eV": -1.3}, "Ga 4p": {"electrons_per_atom": 2.4, "centre_eV": -4.85, "lower_mark_eV": -7.9, "upper_mark_eV": -1.2}}, "states_at_the_fermi_level_per_eV_per_atom": 0.2, "mean_states_per_eV_per_atom_in_ranges_from_the_fermi_level": {"−1.5 to 0 eV": 0.34, "−0.3 to 0 eV": 0.22, "0 to 0.3 eV": 0.21, "0 to 1.5 eV": 0.45}, "shares_at_the_fermi_level_percent": {"Pt 5d": 32, "Ga 4p": 22, "Mn 3d": 21, "Ga 4s": 7, "the rest": 17}, "states_at_the_fermi_level_per_eV_per_atom_of_its_element": {"Pt 5d": 0.13, "Mn 3d": 0.17, "Ga 4s": 0.059, "Ga 4p": 0.18}}, "structure": {"cell": {"a": 4.013, "c": 3.647}, "sites": [["Pt", "2e", 0, 0.5, 0.5], ["Mn", "1a", 0, 0, 0], ["Ga", "1c", 0.5, 0.5, 0]], "relaxed_in": "r²SCAN", "starting_structure": "a calculated one from the Open Quantum Materials Database"}, "ground_state": {"method": "r²SCAN", "program": "our DFT code", "energy_above_hull_meV_per_atom": 21, "magnetic_order": "antiferromagnetic"}, "notes_on_the_results": {"notes": ["Within 1.5 eV of the Fermi level the density of states, per eV and atom and averaged over about 0.1 eV, is highest (0.84) at the lower end of that range. Within 1.5 eV of the Fermi level it is lowest (0.20) at +0.05 eV."]}, "run_times": {"this_property": ["Our DFT code, r²SCAN single point with density of states (8 atoms, 360 k-points, 2,592-point k-mesh for the density of states, spin-polarised): 26 s on 16 vCPUs (Intel Xeon)."]}}